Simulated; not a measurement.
{"formula": "La2Y9Sc", "space_group": "P4/mmm", "property": "relaxed structure and formation energy", "method": {"name": "r²SCAN", "program": "dft", "known_error": "On alloys and other crystals with few anions or none in our tests, it missed measured formation enthalpies by 0.05 eV per atom and volumes by 1.5% on average. Its competing phases and elements may have used any of our builds. Put on one zero, their energies agreed within 0.13 meV per atom in nine of ten, but about one magnetic run in fifty ended in another state."}, "notes": ["A learned potential took the relaxation's first steps, and DFT finished it. No distortion of lower symmetry was looked for, except any that an order of spins or orbitals brings, so the crystal may be unstable against one.", "The hull is built from a list of measured and predicted phases of these elements, in the same method. Most of those were relaxed by a learned potential and then loosely by DFT, which in a few left the potential's cell as it was.", "In our tests the cohesive energies of 22 transition metals missed by 0.4 eV per atom on average, and a compound carries its elements' errors in proportion.", "The states at the Fermi level are averaged over about 0.1 eV.", "A label such as Y1 counts that element's sites, in the structure's order.", "The formation energy is relative to double hcp La, hcp Y (ferromagnetic in r²SCAN, unlike the real metal; the moments lower that metal by about 40 meV per Y atom) and hcp Sc (ferromagnetic in r²SCAN, unlike the real metal; the moments lower that metal by about 40 meV per Sc atom).", "Our list of phases has no other structure of this formula, so none was compared.", "r²SCAN can give a metal moments that are too large, or that the real one lacks, and can choose the wrong order."], "structure": {"cell": {"a": 5.087, "c": 15.604}, "sites": [["La", "2g", 0, 0, 0.3303], ["Y", "1c", 0.5, 0.5, 0], ["Y", "2e", 0, 0.5, 0.5], ["Y", "2h", 0.5, 0.5, 0.328], ["Y", "4i", 0, 0.5, 0.1599], ["Sc", "1a", 0, 0, 0]], "relaxed_in": "r²SCAN", "before_relaxation": {"source": "a calculated one from the Alexandria database", "space_group": "P4/mmm", "cell": {"a": 5.066, "c": 15.191}, "sites": [["La", "2g", 0, 0, 0.3322], ["Y", "1c", 0.5, 0.5, 0], ["Y", "2e", 0, 0.5, 0.5], ["Y", "2h", 0.5, 0.5, 0.3285], ["Y", "4i", 0, 0.5, 0.1583], ["Sc", "1a", 0, 0, 0]]}}, "values": {"formation_energy_eV_per_atom": 0.05, "energy_above_hull_meV_per_atom": 50, "cohesive_energy_eV_per_atom": 4.03, "band_gap_eV": 0.0, "states_at_fermi_level_per_eV_per_atom": 0.85, "unenhanced_sommerfeld_coefficient_mJ_per_K2_per_mol_of_atoms": 2.01, "density_g_per_cm3": 4.62, "volume_Å3_per_atom": 33.64, "magnetic_order": "antiferromagnetic", "kind_of_order_is_decided_in_this_method": true, "net_moment_μB_per_formula_unit": 0.0, "dimensions_of_bonding": 3, "is_polar": false, "nearest_neighbours_Å": {"Y–Sc": 3.56, "Y–Y": 3.56, "La–Y": 3.6}, "neighbours": {"La": "12 Y (4 at 3.60, 4 at 3.67 and 4 at 3.68 Å) [cuboctahedron]", "Y1": "8 Y at 3.56 Å and 4 Sc at 3.60 Å [cuboctahedron]", "Y2": "8 Y (4 at 3.60 and 4 at 3.70 Å) and 4 La at 3.67 Å [cuboctahedron]", "Y3": "4 La at 3.60 Å and 8 Y (4 at 3.65 and 4 at 3.70 Å) [cuboctahedron]", "Y4": "8 Y (2 at 3.56, 4 at 3.60 and 2 at 3.65 Å), 2 Sc at 3.56 Å and 2 La at 3.68 Å [cuboctahedron]", "Sc": "12 Y (8 at 3.56 and 4 at 3.60 Å) [cuboctahedron]"}, "lowest_mixture_of_other_formulas": [{"formula": "Y", "share_of_atoms": 0.75}, {"formula": "La", "share_of_atoms": 0.167}, {"formula": "Sc", "share_of_atoms": 0.083}], "energy_above_that_mixture_meV_per_atom": 50}, "run_times": {"relaxation_and_ground_state": ["The learned potential PET-MAD, first guess at the structure, which DFT may not use (12 atoms): 13 s on 4 vCPUs (AMD EPYC).", "r²SCAN single point, 10 runs (12 atoms): from 22 s (128 k-points, light settings) to 87 s (128 k-points, spin-polarised, light settings) on 4 vCPUs (AMD EPYC), summing to 9.5 min.", "r²SCAN single point, 11 runs (spin-polarised): from 30 s (12 atoms, 256 k-points) to 5.7 min (24 atoms, 64 k-points, light settings) on 16 vCPUs (AMD EPYC), summing to 16 min.", "r²SCAN relaxation, 2 runs (spin-polarised, 5 steps): 31 s (12 atoms, 100 k-points) and 73 s (24 atoms, 75 k-points) on 16 vCPUs (AMD EPYC).", "r²SCAN single point with band energies (24 atoms, 128 k-points, bands at 58 k-points, spin-polarised): 2.4 min on 16 vCPUs (AMD EPYC).", "Together these used 6.1 vCPU-hours."]}}